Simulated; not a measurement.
{"formula": "AlP", "space_group": "F-43m", "property": "a dopant's or impurity's charge states, levels and formation energy", "of": {"defect": "interstitial Ag"}, "series": ["Guests between the atoms in AlP (F-43m)", "Ag between the atoms in different crystals"], "results": {"r²SCAN": {"method": {"name": "r²SCAN supercell at one k-point, searched from several starting structures in PBEsol, corrected for its size, and set against HSE06's band edges, with the energies of the states that are stable or nearly so from a larger supercell of 128 atoms", "program": "VASP 6.6.1 for the supercells and the alignment of the band edges, and our DFT code for the host's permittivities, gap in HSE06 and competing phases, with our own scripts for the search, the relaxations and the size correction", "known_error": "As it's run here, against 10 measured levels of interstitials (all in Si or Ge), this method was 0.08 eV off on average, or 7% of the gap (18% at worst), where guessing mid-gap is 27% off. Any that it didn't find in the gap (2) count as at its edge. That passed our mark. As it's run here, against 33 measured levels of 4d and 5d metals on a site (21 in Si or Ge), this method was 0.18 eV off on average, or 14% of the gap (35% at worst), and mostly too high, where guessing mid-gap is 26% off. Any that it didn't find in the gap (5) count as at its edge. That passed our mark. The tests of the method as it's run here weren't blind: the calculation, and our rules for which values count, were refined after results on those cases had been seen, though nothing was fitted to them. Formation energies were checked only for 8 interstitial 3d metals in Si, and were 0.43 eV (16%) from measured ones on average, and mostly too low.", "formation_energies": "They are VASP's, all raised by 0.01 eV, which is our DFT code's difference from it on single points at a charge of +1, each with its own elements. That is because VASP's PAW files here are lighter."}, "values": {"host_band_gap_in_HSE06_eV": 2.28, "stable_charges": [1, 0], "transition_levels": [{"charges": "+1/0", "rests_on": "a hydrogen-like model with r²SCAN's band mass", "above_valence_band_eV": 2.23, "below_conduction_band_eV": 0.05, "kind": "shallow donor"}], "formation_energy_with_fermi_level_at_valence_band_top_eV": {"+1": 0.83, "0": 3.07, "-1": 6.0}, "formation_energy_with_fermi_level_in_mid_gap_eV": 1.98, "growth_for_these_energies": {"favours_the_defect": "most", "chemical_potentials_from_elements_at_0_K_eV": {"Ag": 0.0}, "in_equilibrium_with": ["elemental Ag"]}}, "bader_charges": {"method": "Bader's partition of r²SCAN's density in our DFT code, on VASP's structures and spins, in units of e. They are usually much smaller than formal charges.", "by_the_cell's_charge": {"+1": {"guest": -0.01, "nearest_neighbours": [{"element": "Al", "count": 6, "mean_charge": 2.21, "in_the_perfect_crystal": 2.21}, {"element": "P", "count": 4, "mean_charge": -2.05, "in_the_perfect_crystal": -2.21}]}}}, "second_code": {"method": "Our DFT code repeated the stable states in r²SCAN as single points on VASP's structures and spins, with its own PAW files and its own energies of the elements. It then searched each for a lower electronic state, with the spin free and the atoms held. The structures, the band edges, any change in a larger supercell and any hydrogen-like estimate are taken from the first calculation, so those aren't checked.", "formation_energy_from_the_elements_in_mid_gap": {"VASP_eV": 1.97, "dft_eV": 1.98, "difference_as_percent": 0.3}, "search_by_charge": {"+1": "It found no state more than 0.05 eV lower."}}}, "HSE06": {"method": {"name": "HSE06 supercell at one k-point, with the atoms relaxed from where r²SCAN left them after a search in PBEsol, and corrected for its size, with r²SCAN's changes of energy in a larger supercell of 128 atoms", "program": "Our DFT code, after the semilocal runs in VASP 6.6.1, with our own scripts for the search, the relaxations and the size correction", "known_error": "As it's run here, against 9 measured levels of interstitials (all in Si or Ge), this method was 0.13 eV off on average, or 12% of the gap (28% at worst), where guessing mid-gap is 26% off. Any that it didn't find in the gap (2) count as at its edge. That missed our pass mark, since it lacked over a fifth of the levels. It gave no value for 1 more. As it's run here, against 33 measured levels of 4d and 5d metals on a site (21 in Si or Ge), this method was 0.12 eV off on average, or 10% of the gap (32% at worst), and mostly too high, where guessing mid-gap is 26% off. Any that it didn't find in the gap (6) count as at its edge. That passed our mark. The tests of the method as it's run here weren't blind: the calculation, and our rules for which values count, were refined after results on those cases had been seen, though nothing was fitted to them."}, "values": {"host_band_gap_eV": 2.28, "stable_charges": [1, 0], "transition_levels": [{"charges": "+1/0", "rests_on": "a hydrogen-like model with r²SCAN's band mass", "above_valence_band_eV": 2.23, "below_conduction_band_eV": 0.05, "kind": "shallow donor"}]}}, "DD-RSH-CAM": {"method": {"name": "DD-RSH-CAM supercell at one k-point, with the atoms relaxed from where r²SCAN left them after a search in PBEsol, and corrected for its size, with r²SCAN's changes of energy in a larger supercell of 128 atoms", "program": "Our DFT code, after the semilocal runs in VASP 6.6.1, with our own scripts for the search, the relaxations and the size correction", "known_error": "As it's run here, against 9 measured levels of interstitials (all in Si or Ge), this method was 0.23 eV off on average, or 20% of the gap (54% at worst), and mostly too high, where guessing mid-gap is 26% off. Any that it didn't find in the gap (2) count as at its edge. That missed our pass mark, since it lacked over a fifth of the levels. It gave no value for 1 more. As it's run here, against 31 measured levels of 4d and 5d metals on a site (21 in Si or Ge), this method was 0.17 eV off on average, or 13% of the gap (32% at worst), and mostly too high, where guessing mid-gap is 25% off. Any that it didn't find in the gap (6) count as at its edge. That passed our mark. It gave no value for 2 more. The tests of the method as it's run here weren't blind: the calculation, and our rules for which values count, were refined after results on those cases had been seen, though nothing was fitted to them."}, "values": {"host_band_gap_eV": 2.49, "stable_charges": [1, 0], "transition_levels": [{"charges": "+1/0", "rests_on": "a hydrogen-like model with r²SCAN's band mass", "above_valence_band_eV": 2.44, "below_conduction_band_eV": 0.05, "kind": "shallow donor"}]}}}, "agreement": "The functionals r²SCAN, HSE06 and DD-RSH-CAM agree that this defect can turn positive (a donor level), and that it is stable at a charge of +1 and 0. A level counts here however deep it is, and needn't dope the crystal. The one level that can be compared is (+1/0): r²SCAN, HSE06 and DD-RSH-CAM make it shallow by the same hydrogen-like model, and differ by under 1% of the gap. These results aren't independent: the hybrids start from r²SCAN's structures and spins, or from each other's, and try no other charge, and r²SCAN takes HSE06's band edges.", "formation_energy_from_the_elements_in_mid_gap": {"about": "The guest comes from its element at 0 K, and any atom that it replaces returns to its own, so no compound limits their chemical potentials. The Fermi level is in the middle of HSE06's gap, and each method has its own lowest charge there. The elements have r²SCAN's structures and magnetic orders in each method, but for weak moments and moves worth under 0.05 eV, and any change that r²SCAN found in a larger supercell is added in each. Unless it's noted otherwise, the r²SCAN and rev-vdW-DF2 values are VASP's, shifted by our DFT code's difference from it on single points in r²SCAN. The HSE06 value comes from the same code and supercells as its levels, with no dispersion forces. The rev-vdW-DF2 value comes from single points in VASP on r²SCAN's structures and spins, at each charge within 0.5 eV of the lowest in r²SCAN. HSE06's and rev-vdW-DF2's formation energies haven't been checked against measurements.", "r²SCAN": {"program": "VASP, shifted towards our DFT code", "charge": 1, "energy_eV": 1.98}, "HSE06": {"program": "our DFT code", "charge": 1, "energy_eV": 1.9, "by_charge_with_fermi_level_at_valence_band_top_eV": {"+1": 0.76}}, "rev-vdW-DF2": {"program": "VASP, shifted towards our DFT code", "charge": 1, "energy_eV": 1.96}, "agreement": {"on_the_sign": "they agree", "spread_eV": 0.08, "spread_as_percent_of_the_mean_size": 4}}, "explaining_quantities": {"about": "These are for the first supercell, and the charges that came out stable, except those whose energy is only an estimate. Each functional relaxes from the last one's structure, and stops once it's predicted to gain under 8 meV more (16 in r²SCAN, after its first step), so distances may be a few hundredths of an Å off its own minimum, or still the last one's. One k-point can split bonds that should be equal, by as much as 6% for a soft centre in a narrow gap, and so a splitting of that size doesn't show a real distortion. A guest's move off its site may be false too. Orbitals are Kohn–Sham ones at the supercell's one k-point, which misses the band edges, and count from that functional's own valence-band top with no correction for the cell's charge, so they aren't transition levels. The nearest atoms needn't all be bonded.", "host_band_edges_on_r²SCAN's_structure_with_the_mean_potentials_aligned": {"r²SCAN": {"valence_band_top_eV": 0.0, "conduction_band_bottom_eV": 1.93}, "HSE06": {"valence_band_top_eV": -0.3, "conduction_band_bottom_eV": 1.98}}, "host_static_permittivity_in_r²SCAN_principal_values": [9.5, 9.5, 9.5], "r²SCAN": {"moments_and_shares": "within VASP's atomic spheres", "by_charge": {"+1": {"no_atom_moved_in_this_functional": true, "nearest_atoms_Å": {"P": [2.46, 2.46, 2.5, 2.5], "Al": [2.73, 2.81, 2.82, 2.82, 2.82, 2.91]}, "largest_move_of_a_host_atom_Å": 0.14, "the_cell's_moment_μB": 0, "highest_filled_orbital": {"eV": -0.07, "percent_on_the_guest": 4}, "lowest_empty_orbital": {"eV": 2.37, "percent_on_the_guest": 17}}}}, "HSE06": {"moments_and_shares": "Hirshfeld's and Voronoi's, in our DFT code", "by_charge": {"+1": {"nearest_atoms_Å": {"P": [2.45, 2.46, 2.49, 2.5], "Al": [2.74, 2.82, 2.82, 2.82, 2.83, 2.91]}, "largest_move_of_a_host_atom_Å": 0.13, "the_cell's_moment_μB": 0, "highest_filled_orbital": {"eV": -0.12, "percent_on_the_guest": 2}, "lowest_empty_orbital": {"eV": 2.77, "percent_on_the_guest": 4}}}}, "DD-RSH-CAM": {"moments_and_shares": "Hirshfeld's and Voronoi's, in our DFT code", "by_charge": {"+1": {"nearest_atoms_Å": {"P": [2.46, 2.46, 2.5, 2.5], "Al": [2.74, 2.82, 2.83, 2.83, 2.83, 2.91]}, "largest_move_of_a_host_atom_Å": 0.14, "the_cell's_moment_μB": 0, "highest_filled_orbital": {"eV": -0.13, "percent_on_the_guest": 2}, "lowest_empty_orbital": {"eV": 2.98, "percent_on_the_guest": 3}}}}}, "structure": {"host": {"relaxed_in": "r²SCAN", "relaxed_by": "our DFT code", "cell": {"a": 5.478}, "sites": [["Al", "4a", 0, 0, 0], ["P", "4c", 0.25, 0.25, 0.25]], "starting_structure": "a measured one from the Crystallography Open Database"}, "defect_in_r²SCAN": {"supercell_vectors_Å": [[-8.218, 0.0, 8.218], [0.0, 8.218, 8.218], [-8.218, 8.218, 0.0]], "the_16_nearest_atoms_from_the_guest_by_charge_Å": {"+1": [["P", -1.46, -1.33, -1.46], ["P", 1.46, -1.34, 1.46], ["P", -1.4, 1.52, 1.4], ["P", 1.4, 1.52, -1.41], ["Al", 0.0, -2.73, 0.0], ["Al", 2.81, 0.09, 0.02], ["Al", -2.81, 0.1, -0.02], ["Al", 0.02, 0.09, 2.81], ["Al", -0.02, 0.09, -2.82], ["Al", 0.0, 2.91, 0.0], ["P", -1.38, -4.02, 1.38], ["P", 1.38, -4.03, -1.38], ["P", 4.11, -1.29, -1.37], ["P", -4.11, -1.28, 1.37], ["P", -1.37, -1.29, 4.11], ["P", 1.37, -1.28, -4.11]]}}}, "notes": {"on all the methods": ["Charges from +3 to −1 were calculated, in a supercell of 54 atoms whose images lie 11.6 Å apart. There, at one mean-value k-point, away from Γ, VASP relaxed 66 defect structures with PBEsol, and then, with r²SCAN, the best at each charge that the defect held. A relaxation stops, often at its first step in the second functional, once it is predicted to gain under 4 meV more in the first or 8 meV in the second (16 after its first step), and that gain is counted. One that runs out of steps may have up to 50 meV left. The size correction (after Kumagai and Oba) uses a static permittivity of 9.5. Of the structures in PBEsol, 48 began from random places, at charges of +1 and 0, and ten of these came to no usable end. An earlier best structure at each such charge was also relaxed further in PBEsol, towards a tolerance of 0.2 meV. Where PBEsol left other forms near the best there, the lowest few were relaxed in r²SCAN too. Last, three in PBEsol began from the best structure of a nearby charge. That stage found no clearly lower state that is counted.", "Only its likeliest places and some random ones were calculated, so a lower one may have been missed.", "A guest that takes a host atom's site, and leaves that atom between the others, can count as this defect too, but the search often misses such forms. The values aren't compared with those of the two as separate defects, which may cost less.", "Only the nearest neighbours are listed, so longer bonds may be left out.", "Every value leaves out spin–orbit coupling, which in r²SCAN narrows the host's gap by 0.02 eV (1%).", "The host was relaxed with its symmetry kept. On a coarser k-mesh that both codes took, VASP's gap with the supercell's PAW files differs from our DFT code's in HSE06 by +0.004 eV (+0.2%), and in DD-RSH-CAM by +0.014 eV (+0.6%).", "DD-RSH-CAM's share of exact exchange comes from the electronic permittivity in r²SCAN, and wasn't made self-consistent. Fitted to the screening in the random-phase approximation on r²SCAN's bands, its inverse range is 1.23 Å⁻¹.", "The search can still miss a lower structure. In 91 settled defects of a random sample, twelve further random starting structures at each charge that they held lowered the least energy at some Fermi level by over 0.1 eV in 11, in r²SCAN's first supercell. The median of those falls was 0.4 eV (17% of the gap), and the largest 1.9 eV. Counting unstable charges too, 27 of 424 states fell by over 0.1 eV. This record's search had one more round than was tested there, and how often that still misses a structure wasn't measured.", "To scale any error here, 0.1 eV is 4.4% of this crystal's gap in HSE06. The tests and other runs of ours that the methods' notes cite mostly used earlier builds of the programs."], "on r²SCAN": ["Aligned by the mean electrostatic potential, HSE06's valence-band top lies 0.30 eV below r²SCAN's, and its conduction-band bottom 0.05 eV above r²SCAN's, whose gap is 1.93 eV with the supercell's settings. Unless it is said below, a deep level stays put while those edges move, so its depth changes by that edge's shift.", "With r²SCAN, VASP also relaxed the states that are stable or nearly so in a larger supercell, of 128 atoms whose images lie 15.5 Å apart, and corrected them likewise. That changed their energies by −0.03 eV at +1 and −0.13 eV at 0. The results include those changes, while the structures are the first cell's. Any other charge takes the change of the nearest one that was repeated. Counting from the valence-band top, the first cell alone gave (+1/0) shallow, about 0.05 eV from the conduction-band bottom by a hydrogen-like model.", "The level (+1/0) is shallow: no deeper state of its electron was found by a search that began in PBEsol, and a hydrogen-like model with a calculated band mass of 0.33 free-electron masses binds it by roughly 0.05 eV. No negative state was found to be stable in the gap (though the crossing (+1/−1) lies only 0.30 eV inside the conduction band).", "At a charge of +1, it has 4 P at 2.46 to 2.50 Å and 6 Al at 2.73 to 2.91 Å.", "At a charge of −1 it or the atoms near it can rearrange, but the best such structure that was found misses being stable by 0.65 eV where it comes nearest: it has 4 Al at 2.49 Å and 6 P at 2.77 to 2.82 Å.", "Where Ag has a partly filled d or f shell, its levels are less sure, since r²SCAN misplaces such a shell.", "The chemical potentials rest on energies at 0 K in r²SCAN, by our DFT code, of the elements, the host and any competing phases, each relaxed within its symmetry and searched for lower magnetic states in small cells. Those phases were picked from lists of known and predicted crystals by earlier calculations and learned potentials' estimates, so one may have been missed. Unmeasured cells that seem to be only the host with a little of the guest weren't counted."], "on HSE06": ["Our DFT code then relaxed the perfect cell and four of the defect's structures in HSE06, on the same lattice. The perfect cell's atoms hardly moved. The valence-band top is the perfect cell's highest level, moved by HSE06's step from its k-point to the true top, and the gap of 2.3 eV is HSE06's by our DFT code.", "At each structure's end our DFT code searched for a lower electronic state, with the net spin free. The atoms were held in that search, so it can miss a state that is lower only once they have moved. For the states that count it found none more than 0.03 eV lower.", "With r²SCAN, VASP also relaxed the states that are stable or nearly so in a larger supercell, of 128 atoms whose images lie 15.5 Å apart, and corrected them likewise. That changed their energies by −0.03 eV at +1 and −0.13 eV at 0. HSE06 wasn't run in that cell, and its energies at those charges are given the same changes. Any other charge takes the change of the nearest one that was repeated.", "As the Fermi level rises through the gap, the defect's charge goes from +1 to 0. (+1/0) is shallow: no deeper state of its electron was found, and a hydrogen-like model with a calculated band mass of 0.33 free-electron masses binds it by roughly 0.05 eV. No negative state was found to be stable in the gap (though the crossing (+1/−1) lies only 0.28 eV inside the conduction band).", "Counting from the valence-band top, the study from r²SCAN's energies, in the same gap, has (+1/0) shallow, about 0.05 eV from the conduction-band bottom by a hydrogen-like model.", "At a charge of +1, it has 4 P at 2.45 to 2.50 Å and 6 Al at 2.74 to 2.91 Å.", "At a charge of −1 it can rearrange, but the best such structure that was found misses being stable by 0.60 eV where it comes nearest: it has 4 Al at 2.51 Å and 6 P at 2.75 to 2.80 Å.", "The defect's own relaxation in HSE06 gained 0.00 eV at +1, 0.01 eV at 0 and 0.01 eV at −1.", "Where Ag has a partly filled d or f shell, its levels are less sure, since its starting structures and spins come from semilocal functionals, and a hybrid too can misplace such a shell.", "These further numbers aren't settled. Another state at a charge of 0 isn't counted, since some of the charge is in a band. If it is counted, then by HSE06's own states, at +1, 0 and −1, (+1/0) lies 0.05 eV inside the conduction band. The energy of so spread an electron depends on the cell. At its one k-point, the perfect crystal's lowest empty level lies 0.61 eV above the conduction-band bottom, and the electron gains up to 0.12 eV by exchange with itself.", "A shallow level's depth isn't the hybrid's own, since the model takes the mass and permittivity that the study in r²SCAN used."], "on DD-RSH-CAM": ["Our DFT code then relaxed the perfect cell and four of the defect's structures in DD-RSH-CAM, on the same lattice. The perfect cell's atoms hardly moved. The valence-band top is the perfect cell's highest level, moved by DD-RSH-CAM's step from its k-point to the true top, and the gap of 2.5 eV is DD-RSH-CAM's by our DFT code. DD-RSH-CAM's share of exact exchange falls from 100% at short range to 14% at long range, which is the inverse of the crystal's electronic permittivity, and is half way between at 0.4 Å.", "At each structure's end our DFT code searched for a lower electronic state, with the net spin free. The atoms were held in that search, so it can miss a state that is lower only once they have moved. For the states that count it found none more than 0.03 eV lower.", "With r²SCAN, VASP also relaxed the states that are stable or nearly so in a larger supercell, of 128 atoms whose images lie 15.5 Å apart, and corrected them likewise. That changed their energies by −0.03 eV at +1 and −0.13 eV at 0. DD-RSH-CAM wasn't run in that cell, and its energies at those charges are given the same changes. Any other charge takes the change of the nearest one that was repeated.", "As the Fermi level rises through the gap, the defect's charge goes from +1 to 0. (+1/0) is shallow: no deeper state of its electron was found, and a hydrogen-like model with a calculated band mass of 0.33 free-electron masses binds it by roughly 0.05 eV. No negative state was found to be stable in the gap (though the crossing (+1/−1) lies only 0.14 eV inside the conduction band).", "Counting from the valence-band top, the study from r²SCAN's energies, in HSE06's gap of 2.3 eV, has (+1/0) shallow, about 0.05 eV from the conduction-band bottom by a hydrogen-like model.", "At a charge of +1, it has 4 P at 2.46 to 2.50 Å and 6 Al at 2.74 to 2.91 Å.", "At a charge of −1 it can rearrange, but the best such structure that was found misses being stable by 0.33 eV where it comes nearest: it has 4 Al at 2.52 Å and 6 P at 2.75 to 2.80 Å.", "The defect's own relaxation in DD-RSH-CAM gained 0.01 eV at +1, 0.01 eV at 0 and 0.02 eV at −1.", "Where Ag has a partly filled d or f shell, its levels are less sure, since its starting structures and spins come from semilocal functionals, and a hybrid too can misplace such a shell.", "These further numbers aren't settled. Another state at a charge of 0 isn't counted, since some of the charge is in a band. If it is counted, then by DD-RSH-CAM's own states, at +1, 0 and −1, (+1/0) lies 0.07 eV below the conduction-band bottom. The energy of so spread an electron depends on the cell. At its one k-point, the perfect crystal's lowest empty level lies 0.61 eV above the conduction-band bottom, and the electron gains up to 0.24 eV by exchange with itself.", "A shallow level's depth isn't the hybrid's own, since the model takes the mass and permittivity that the study in r²SCAN used."]}, "run_times": ["HSE06 single point, with a search for lower states, in our DFT code (54 atoms): 373 s on 8 vCPUs (Intel Xeon).", "HSE06 relaxation, with a search for lower states, in our DFT code, 5 runs (54 to 55 atoms): 53 to 178 s each on 8 vCPUs (AMD EPYC, Intel Xeon).", "HSE06 band edges of the host in our DFT code (2 atoms): 23 s on 16 vCPUs (Intel Xeon).", "DD-RSH-CAM single point, with a search for lower states, in our DFT code (54 atoms): 457 s on 8 vCPUs (Intel Xeon).", "DD-RSH-CAM relaxation, with a search for lower states, in our DFT code, 5 runs (54 to 55 atoms): 223 to 442 s each on 8 vCPUs (Intel Xeon).", "DD-RSH-CAM band edges of the host in our DFT code (2 atoms): 28 s on 16 vCPUs (Intel Xeon).", "HSE06 single point of a reference in our DFT code (1 atoms): 9 s on 8 vCPUs (AMD EPYC).", "r²SCAN single point, with a search for lower states, in our DFT code, 2 runs (54 to 55 atoms): 25 to 39 s each on 8 vCPUs (AMD EPYC, Intel Xeon).", "r²SCAN single point of a reference in our DFT code (1 atoms): 5 s on 8 vCPUs (AMD EPYC)."]}